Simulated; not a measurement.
{"formula": "CdInPSe", "space_group": "R3m", "property": "refractive index and optical absorption", "method": {"name": "r²SCAN+rVV10 by independent particles, moved to HSE06's gap, without excitons, local fields, phonons or spin–orbit coupling", "program": "dft", "known_error": "In our tests on 54 crystals with direct gaps over 1.2 eV, it missed the refractive index measured below the gap by 3% on average, while Abbe numbers were about a quarter too high, and absorption near the edge was often only half the measured."}, "notes": ["The onsets share the error of HSE06's gap. In our tests on 150 semiconductors to which it gave 1 to 4 eV, HSE06 missed the measured gap by 0.3 eV on average, and was up to about 1 eV too narrow in ionic ones."], "caution": "Some of these results are doubtful; see the notes after them.", "values": {"refractive_index_at_long_wavelengths": 2.78, "electronic_permittivity": 7.74, "refractive_index_at_589_nm": 3.07, "refractive_index_at_589_nm_by_polarisation": {"across c": 3.07, "along c": 3.06}, "birefringence_at_long_wavelengths": 0.012, "birefringence_at_589_nm": 0.011, "abbe_number": null, "onset_of_direct_absorption_at_1_per_μm_eV": 1.42, "onset_above_band_gap_eV": 0.05, "onset_of_direct_absorption_at_10_per_μm_eV": 2.6, "direct_absorption_at_589_nm_per_μm": 5.7, "efficiency_of_an_ideal_solar_cell_0.5_μm_thick_by_direct_absorption_percent": 31.2}, "structure": {"cell": {"a": 4.211, "c": 20.956}, "sites": [["Cd", "3a", 0, 0, 0], ["In", "3a", 0, 0, 0.4902], ["P", "3a", 0, 0, 0.1206], ["Se", "3a", 0, 0, 0.6164]], "relaxed_in": "r²SCAN+rVV10", "starting_structure": "a calculated one, made by putting other elements into a structure from the Materials Project or the Crystallography Open Database and relaxing it with the learned potential PET-OMat"}, "ground_state": {"method": "r²SCAN+rVV10", "program": "dft", "energy_above_hull_meV_per_atom": 18, "magnetic_order": "none"}, "notes_on_the_results": {"notes": ["Every transition is moved up by 0.40 eV, which makes the least direct gap 1.36 eV, as in HSE06. That is also its band gap.", "The transition across r²SCAN+rVV10's least direct gap, at Γ, is allowed: its Kane energy 2|p|²/m is 8.1 eV, as a mean over polarisations (12 across c and 0.00 along c). That is summed over the 2 transitions within about 0.03 eV of the lowest. Another strong transition lies only 0.07 eV higher, and isn't counted.", "The polarisations' onsets lie close together: their spread, from where one reaches 1 per μm to where all do, is 0.08 eV.", "Up to 8 eV, the mean ε₂, smoothed, has peaks of 14 at 5.4 eV and 8.1 at 6.9 eV.", "Light of 589 nm lies above the direct gap, so the index there is the real part of a complex one, which we haven't tested and which can change fast with the wavelength. The mean index rises by 0.1251 from 656 to 486 nm, for an Abbe number of 16.5, which doesn't count, since the crystal absorbs at or near those wavelengths.", "Sunlight (AM1.5G) offers 34.2 mA/cm² above the band gap of 1.36 eV, of which a film 500 nm thick on a mirror, with no reflection at its front, absorbs 31.8. With only the radiative loss of a perfect absorber with that gap, a film's efficiency would be 31.2%.", "Spin–orbit coupling, which is left out, narrows the band gap by 0.07 eV, and may move the onsets by as much.", "The remaining notes are on the crystal's structure and ground state.", "At its size, the gap in r²SCAN+rVV10 is typically 20 to 40% too narrow, by our tests, and can be under half the real one."]}, "run_times": {"this_property": ["HSE06 single point with band energies (4 atoms, 196 k-points, bands at 1 k-point): 38 s on 16 vCPUs (Intel Xeon).", "r²SCAN+rVV10 single point with independent-particle optics, 2 runs (4 atoms, 338 k-points): 14 s (1 k-point for the optics, 7 empty bands) and 8.7 min (20 empty bands) on 4 vCPUs (Intel Xeon).", "Together these used 46 vCPU-minutes."]}}